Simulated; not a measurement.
{"material": "monolayer phosphorene on Ir(100)", "family": "contacts to monolayer semiconductors", "design": {"channel": "phosphorene", "contact": "Ir", "face": "(100)"}, "system": "monolayer phosphorene on Ir(100)", "channel": "phosphorene", "contact": "Ir", "contact_structure": "fcc", "contact_face": "(100)", "method": "One unstrained sheet on a slab of the contact, relaxed in r²SCAN+rVV10 by our DFT code, with 0.1 eV of Gaussian smearing, from a structure that the learned potential PET-MAD had chosen and relaxed. The free sheet's HSE06 band edges, with spin–orbit shifts from r²SCAN in VASP, are placed by the electrostatic potential at the sheet's innermost atoms. The values are the cells' weighted mean.", "check_against_measurements": {"summary": "Against published spectra of 18 monolayers on clean conductors (such as those of Bruix et al.), hole barriers were 0.20 eV off (root mean square, and 0.64 at worst), and the change from one channel to another 0.13 eV off, while three monolayer transistors' electron barriers (Xing et al. and Liu et al.) were 0.16 to 0.63 eV under the calculated ones. The change from one contact to another is much less sure: in those spectra it was 0.23 eV off, no better than predicting no change (0.20), and in devices, mostly of thicker flakes that were calculated as one sheet, it was 0.34 eV off against 0.42, a gain that rests on one laboratory's series, with only 5 of 14 large calculated changes measured at half their size or more. One more measured contact gave no result, as its relaxation didn't settle. A later comparison, with one spectrum each of MoSSe, WSSe, PtTe₂, phosphorene, arsenene and PbI₂ (such as that of Sakano et al.), was worse: their hole barriers were 0.38 eV off (0.73 for phosphorene), and a change of channel 0.41 eV, against 0.73 for predicting none. Beyond those, only the dichalcogenides of Mo and W, PtSe₂, InSe and GaSe were compared. The other properties, the metallic compounds and most of the other contacts weren't.", "properties": {"electron barrier": {"bar": "missed, with an error of 0.23 eV in a change of contact in spectra, against 0.20 for predicting no change, though it met the bar in devices and, over all the spectra, for a change of channel", "least_change_taken_as_resolved": "0.45 eV"}, "hole barrier": {"bar": "missed, with an error of 0.23 eV in a change of contact in spectra, against 0.20 for predicting no change, though it met the bar in devices and, over all the spectra, for a change of channel", "least_change_taken_as_resolved": "0.45 eV"}}, "failed": {"a barrier's change between two contacts, against spectra": "an error in a change of 0.23 eV, against a bar of 0.40 and 0.20 for predicting no change, though it beat that against devices"}}, "limits": "This is an ideal, clean and static contact to an undoped sheet, unlike a metal that is evaporated straight onto one. The free sheet's edges are moved rigidly, which leaves out the contact's screening of the gap and the mixing of their states. Barriers read from transistors can be far lower. Only pure Fe, Co and Ni have spin, and no charge density wave is looked for, though a contact's free top layer can relax into one. The sheet can shift one thin slab's work function by up to about 0.3 eV.", "caution": "Some of these results are doubtful; see the notes after them.", "definitions": "The electron barrier is the sheet's conduction edge less the Fermi level, and the hole barrier the Fermi level less its valence edge. The spacing is between the two facing planes of atoms. The work of separation parts the two without letting either relax.", "free_sheet": {"structure": "black phosphorus", "lattice_A": [3.287, 4.587], "ionisation_energy_eV": 5.432, "electron_affinity_eV": 3.915}, "values": {"electron_barrier_eV": 0.038, "hole_barrier_eV": 1.48, "work_function_of_slab_underside_eV": 5.733, "vacuum_level_change_on_adding_sheet_eV": -1.794, "rigid_work_of_separation_J_per_m2": 5.774, "spacing_between_outer_planes_A": 1.592}, "cells": [{"contact_thickness": "5 planes", "contact_strains": [0.0415, -0.0151], "area_A2": 45.22, "weight": 0.5, "values": {"electron_barrier_eV": 0.043, "hole_barrier_eV": 1.474, "work_function_of_slab_underside_eV": 5.725, "vacuum_level_change_on_adding_sheet_eV": -1.781, "rigid_work_of_separation_J_per_m2": 5.758, "spacing_between_outer_planes_A": 1.594}, "largest_force_eV_per_A": 0.021, "structure_from_learned_potential": {"cell_A": [[3.287, 4.587, 0.0], [-6.573, 4.587, 0.0], [0.0, 0.0, 25.596]], "symbols": ["P", "P", "P", "P", "P", "P", "P", "P", "P", "P", "P", "P", "Ir", "Ir", "Ir", "Ir", "Ir", "Ir", "Ir", "Ir", "Ir", "Ir", "Ir", "Ir", "Ir", "Ir", "Ir", "Ir", "Ir", "Ir", "Ir", "Ir", "Ir", "Ir", "Ir", "Ir", "Ir", "Ir", "Ir", "Ir", "Ir", "Ir"], "positions_A": [[-2.069, 9.198, 18.495], [-0.358, 10.599, 18.594], [-0.189, 11.119, 16.486], [-1.947, 13.448, 15.878], [1.416, 4.563, 18.106], [2.973, 6.156, 18.099], [3.048, 6.432, 15.875], [1.29, 8.757, 16.486], [1.454, 9.282, 18.596], [3.162, 10.69, 18.48], [3.213, 11.679, 16.451], [1.175, 12.787, 16.462], [-2.735, 5.352, 14.716], [-0.579, 3.817, 14.75], [1.683, 2.302, 14.754], [-4.381, 3.057, 14.422], [-2.219, 1.549, 14.66], [0.038, -0.019, 14.666], [-3.013, 7.262, 12.613], [-0.822, 5.733, 12.613], [1.369, 4.204, 12.613], [-4.656, 4.969, 12.613], [-2.465, 3.44, 12.613], [-0.274, 1.911, 12.613], [0.0, 0.0, 10.725], [-4.382, 3.058, 10.725], [-2.191, 1.529, 10.725], [1.643, 2.293, 10.725], [-2.739, 5.351, 10.725], [-0.548, 3.822, 10.725], [-0.274, 1.911, 8.8], [-4.656, 4.969, 8.8], [-2.465, 3.44, 8.8], [1.369, 4.204, 8.8], [-3.013, 7.262, 8.8], [-0.822, 5.733, 8.8], [-0.548, 3.822, 7.0], [1.643, 2.293, 7.0], [-2.739, 5.351, 7.0], [-2.191, 1.529, 7.0], [0.0, 0.0, 7.0], [-4.382, 3.058, 7.0]]}, "structure_after_dft": {"cell_A": [[3.287, 4.587, 0.0], [-6.573, 4.587, 0.0], [0.0, 0.0, 25.596]], "symbols": ["P", "P", "P", "P", "P", "P", "P", "P", "P", "P", "P", "P", "Ir", "Ir", "Ir", "Ir", "Ir", "Ir", "Ir", "Ir", "Ir", "Ir", "Ir", "Ir", "Ir", "Ir", "Ir", "Ir", "Ir", "Ir", "Ir", "Ir", "Ir", "Ir", "Ir", "Ir", "Ir", "Ir", "Ir", "Ir", "Ir", "Ir"], "positions_A": [[-2.068, 9.209, 18.436], [-0.354, 10.612, 18.546], [-0.164, 11.134, 16.442], [-1.935, 13.448, 15.869], [1.424, 4.531, 18.108], [2.958, 6.171, 18.108], [3.031, 6.427, 15.869], [1.26, 8.74, 16.442], [1.449, 9.263, 18.546], [3.163, 10.666, 18.436], [3.171, 11.678, 16.43], [1.211, 12.784, 16.43], [-2.738, 5.351, 14.673], [-0.577, 3.81, 14.772], [1.673, 2.306, 14.773], [-4.382, 3.058, 14.395], [-2.229, 1.537, 14.652], [0.038, -0.008, 14.653], [-3.013, 7.262, 12.593], [-0.822, 5.733, 12.593], [1.369, 4.204, 12.593], [-4.656, 4.969, 12.593], [-2.465, 3.44, 12.593], [-0.274, 1.911, 12.593], [0.0, 0.0, 10.737], [-4.382, 3.058, 10.737], [-2.191, 1.529, 10.737], [1.643, 2.293, 10.737], [-2.739, 5.351, 10.737], [-0.548, 3.822, 10.737], [-0.274, 1.911, 8.808], [-4.656, 4.969, 8.808], [-2.465, 3.44, 8.808], [1.369, 4.204, 8.808], [-3.013, 7.262, 8.808], [-0.822, 5.733, 8.808], [-0.548, 3.822, 7.021], [1.643, 2.293, 7.021], [-2.739, 5.351, 7.021], [-2.191, 1.529, 7.021], [0.0, 0.0, 7.021], [-4.382, 3.058, 7.021]]}}, {"contact_thickness": "6 planes", "contact_strains": [0.0415, -0.0151], "area_A2": 45.22, "weight": 0.5, "values": {"electron_barrier_eV": 0.032, "hole_barrier_eV": 1.485, "work_function_of_slab_underside_eV": 5.741, "vacuum_level_change_on_adding_sheet_eV": -1.806, "rigid_work_of_separation_J_per_m2": 5.789, "spacing_between_outer_planes_A": 1.591}, "largest_force_eV_per_A": 0.016, "structure_from_learned_potential": {"cell_A": [[3.287, 4.587, 0.0], [-6.573, 4.587, 0.0], [0.0, 0.0, 27.507]], "symbols": ["P", "P", "P", "P", "P", "P", "P", "P", "P", "P", "P", "P", "Ir", "Ir", "Ir", "Ir", "Ir", "Ir", "Ir", "Ir", "Ir", "Ir", "Ir", "Ir", "Ir", "Ir", "Ir", "Ir", "Ir", "Ir", "Ir", "Ir", "Ir", "Ir", "Ir", "Ir", "Ir", "Ir", "Ir", "Ir", "Ir", "Ir", "Ir", "Ir", "Ir", "Ir", "Ir", "Ir"], "positions_A": [[-2.069, 9.196, 20.404], [-0.359, 10.599, 20.504], [-0.19, 11.12, 18.396], [-1.947, 13.447, 17.786], [1.416, 4.561, 20.014], [2.973, 6.154, 20.008], [3.047, 6.432, 17.784], [1.291, 8.757, 18.396], [1.454, 9.283, 20.507], [3.164, 10.69, 20.39], [3.214, 11.679, 18.361], [1.174, 12.786, 18.371], [-2.735, 5.353, 16.626], [-0.579, 3.818, 16.659], [1.683, 2.301, 16.663], [-4.381, 3.056, 16.333], [-2.219, 1.549, 16.57], [0.037, -0.02, 16.575], [-3.013, 7.262, 14.519], [-0.822, 5.733, 14.519], [1.369, 4.204, 14.519], [-4.656, 4.969, 14.519], [-2.465, 3.44, 14.519], [-0.274, 1.911, 14.519], [0.0, 0.0, 12.646], [-4.382, 3.058, 12.646], [-2.191, 1.529, 12.646], [1.643, 2.293, 12.646], [-2.739, 5.351, 12.646], [-0.548, 3.822, 12.646], [-0.274, 1.911, 10.718], [-4.656, 4.969, 10.718], [-2.465, 3.44, 10.718], [1.369, 4.204, 10.718], [-3.013, 7.262, 10.718], [-0.822, 5.733, 10.718], [-0.548, 3.822, 8.798], [1.643, 2.293, 8.798], [-2.739, 5.351, 8.798], [-2.191, 1.529, 8.798], [0.0, 0.0, 8.798], [-4.382, 3.058, 8.798], [-0.822, 5.733, 7.0], [1.369, 4.204, 7.0], [-3.013, 7.262, 7.0], [-2.465, 3.44, 7.0], [-0.274, 1.911, 7.0], [-4.656, 4.969, 7.0]]}, "structure_after_dft": {"cell_A": [[3.287, 4.587, 0.0], [-6.573, 4.587, 0.0], [0.0, 0.0, 27.507]], "symbols": ["P", "P", "P", "P", "P", "P", "P", "P", "P", "P", "P", "P", "Ir", "Ir", "Ir", "Ir", "Ir", "Ir", "Ir", "Ir", "Ir", "Ir", "Ir", "Ir", "Ir", "Ir", "Ir", "Ir", "Ir", "Ir", "Ir", "Ir", "Ir", "Ir", "Ir", "Ir", "Ir", "Ir", "Ir", "Ir", "Ir", "Ir", "Ir", "Ir", "Ir", "Ir", "Ir", "Ir"], "positions_A": [[-2.066, 9.205, 20.336], [-0.354, 10.611, 20.452], [-0.169, 11.136, 18.35], [-1.934, 13.45, 17.767], [1.426, 4.535, 20.011], [2.956, 6.166, 20.012], [3.03, 6.425, 17.767], [1.264, 8.739, 18.35], [1.45, 9.264, 20.452], [3.162, 10.669, 20.336], [3.173, 11.678, 18.332], [1.209, 12.784, 18.332], [-2.738, 5.351, 16.585], [-0.576, 3.811, 16.675], [1.672, 2.305, 16.676], [-4.382, 3.058, 16.31], [-2.228, 1.539, 16.553], [0.037, -0.01, 16.553], [-3.013, 7.262, 14.491], [-0.822, 5.733, 14.491], [1.369, 4.204, 14.491], [-4.656, 4.969, 14.491], [-2.465, 3.44, 14.491], [-0.274, 1.911, 14.491], [0.0, 0.0, 12.645], [-4.382, 3.058, 12.645], [-2.191, 1.529, 12.645], [1.643, 2.293, 12.645], [-2.739, 5.351, 12.645], [-0.548, 3.822, 12.645], [-0.274, 1.911, 10.738], [-4.656, 4.969, 10.738], [-2.465, 3.44, 10.738], [1.369, 4.204, 10.738], [-3.013, 7.262, 10.738], [-0.822, 5.733, 10.738], [-0.548, 3.822, 8.812], [1.643, 2.293, 8.812], [-2.739, 5.351, 8.812], [-2.191, 1.529, 8.812], [0.0, 0.0, 8.812], [-4.382, 3.058, 8.812], [-0.822, 5.733, 7.03], [1.369, 4.204, 7.03], [-3.013, 7.262, 7.03], [-2.465, 3.44, 7.03], [-0.274, 1.911, 7.03], [-4.656, 4.969, 7.03]]}}], "notes_on_the_results": {"notes": ["in the first cell, the atoms of the sheet's lowest plane lie from 1.22 to 1.79 Å over the contact's top plane, and the barriers are means over places that differ by up to 0.04 eV", "in the second cell, the atoms of the sheet's lowest plane lie from 1.21 to 1.79 Å over the contact's top plane, and the barriers are means over places that differ by up to 0.04 eV", "in the slab's own method the sheet's conduction edge lies at −0.22 eV from the Fermi level, so with 0.1 eV of smearing electrons enter that band and hold the Fermi level there; the electron barrier uses HSE06's edge with its spin–orbit shift, which lies at +0.26 eV from that one", "a bond in the sheet has changed by over 10%, so the barriers only say where the free sheet's edges would lie"]}, "run_times": ["starting structure from the learned potential PET-MAD, 2 runs (42 to 48 atoms): 36 to 40 s each on 16 vCPUs (Intel Xeon).", "r²SCAN+rVV10 relaxation in our DFT code, 2 runs (42 to 48 atoms): 102 to 127 s each on 16 vCPUs (AMD EPYC).", "r²SCAN+rVV10 single point in our DFT code, 2 runs (42 to 48 atoms): 166 to 193 s each on 16 vCPUs (Intel Xeon).", "r²SCAN+rVV10 single points on the whole and its two parts in our DFT code, 2 runs (42 to 48 atoms): 64 to 86 s each on 16 vCPUs (AMD EPYC)."]}